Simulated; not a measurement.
{"formula": "W3MoSe8", "space_group": "P-6m2", "property": "band gap's change with temperature", "method": {"name": "the non-adiabatic theory of Allen, Heine and Cardona, with r²SCAN's electrons and harmonic phonons from displaced atoms in a supercell", "program": "VASP 6.6.1, with our DFT code for the Born charges, the electronic permittivity and the expansion's effect on the gap; UPET 0.3.1 for the learned potentials; phonopy 4.13.0 to test the phonons; and our own scripts for the force constants, the longest polar waves, Fröhlich's estimate and the expansion", "known_error": "In our tests on tetrahedral group IV, III–V and II–VI semiconductors, 12 slopes near 300 K were typically 12% off measurement, mostly too gentle, and 15 zero-point shifts 40% off (most against the values in Miglio et al., arXiv:2011.12765), mostly too large in size, but other crystals may err far more: in LiH the method missed nearly all of the gap's measured fall from 0 to 300 K."}, "notes": ["Each shift, and each change of the cell, is from the static crystal, whose atoms are at rest. A band edge's shift is positive upward in energy. The edges' wave vectors are the ground state's, and a real or warm crystal may order its valleys otherwise. Excitons, spin–orbit coupling and the phonons' anharmonicity are left out.", "The thermal expansion is by the quasi-harmonic approximation to first order, in the learned potential PET-OMAD, on a structure that the potential relaxed and DFT didn't. Its strains are put on the cell that is given, and DFT gives their effect on the gap.", "That expansion may be far off, as the learned potential that gives it has no dispersion, which layers, chains and molecules need.", "The phonons were calculated in one supercell, of 108 atoms and with one wave vector for its electrons, and interpolated to a mesh of 22×22×4, with a correction for longer polar waves.", "With W, spin–orbit coupling can change an edge and its shift.", "The vibrations are calculated without rVV10, in the cell that was relaxed with it.", "In our tests on layered HfS₂ and MoSe₂, the gap's fall from 0 to 300 K at a fixed lattice was a fifth and a half of the measured one (PMC9502516 and PMC8978178), and the expansion made both misses larger.", "Fröhlich's binding, αħω, is what the field of the polar phonons alone would give a carrier at its band edge, and is only for comparison. Its mass is the square of the mean of √m over directions and over the edge's bands, a polar phonon's energy from the edge.", "A band edge's k is in the reciprocal vectors of the cell that is given."], "caution": "Some of these results are doubtful; see the notes after them.", "structure": {"cell": {"a": 3.301, "c": 26.271}, "sites": [["W", "1a", 0, 0, 0], ["W", "2h", "1/3", "2/3", 0.2502], ["Mo", "1b", 0, 0, 0.5], ["Se", "2g", 0, 0, 0.1869], ["Se", "2g", 0, 0, 0.3136], ["Se", "2h", "1/3", "2/3", 0.0634], ["Se", "2h", "1/3", "2/3", 0.4369]], "relaxed_in": "r²SCAN+rVV10", "starting_structure": "an ordered model of a disordered alloy, made by putting other elements into a structure from the Materials Project or the Crystallography Open Database and relaxing it with the learned potential PET-OMat"}, "values": {"slope_at_300_K_meV_per_K": null, "zero_point_shift_meV": null, "shift_at_300_K_meV": null, "change_from_0_to_300_K_meV": null, "band_gap_at_300_K_in_r²SCAN+rVV10_eV": null, "by_vibrations_at_a_fixed_lattice": {"slope_at_300_K_meV_per_K": -0.2, "zero_point_shift_meV": -30, "shift_at_300_K_meV": -71}, "valence_edge_at_a_fixed_lattice": {"at": "Γ", "slope_at_300_K_meV_per_K": 0.01, "zero_point_shift_meV": 3, "shift_at_300_K_meV": 4}, "conduction_edge_at_a_fixed_lattice": {"at": "a point near k = (0.18, 0.18, 0)", "slope_at_300_K_meV_per_K": -0.2, "zero_point_shift_meV": -27, "shift_at_300_K_meV": -67}, "frohlich_coupling": {"hole": 0.023, "electron": 0.018}, "frohlich_binding_meV": {"hole": 1, "electron": 1}, "frohlich_mass_m_e": {"hole": 1.0, "electron": 0.61}, "mean_electronic_permittivity": 12.0, "mean_static_permittivity": 12.2, "mean_polar_phonon_meV": 34, "mean_phonon_meV": 24, "rms_displacement_along_one_axis_pm": {"Se": {"0 K": 3.6, "300 K": 7.4}, "Mo": {"0 K": 3.2, "300 K": 6.7}, "W": {"0 K": 2.7, "300 K": 6.6}}}, "ground_state": {"method": "r²SCAN+rVV10", "program": "our DFT code", "energy_above_hull_meV_per_atom": 1, "band_gap_eV": 1.04, "band_gap_with_spin_orbit_eV": 0.97, "magnetic_order": "none"}, "notes_on_the_results": {"notes": ["The expansion changes the volume by +0.27% at 0 K and +0.76% at 300 K, by which temperature it has changed a by +0.22% and c by +0.32%.", "That would move the gap by +3 meV at 0 K and +11 meV at 300 K, with a slope of +0.032 meV/K.", "With that expansion the gap's shifts at 0 and 300 K would be −27 and −60 meV, with a slope of −0.171 meV/K. Those totals are too unsure to be among the values, and the shifts at a fixed lattice aren't those of a real crystal.", "Halving that mesh moves the shifts at 0 and 300 K by 2 and 1 meV, and the slope by 0.01 meV/K.", "Another valley lies close to the conduction edge, and may shift differently.", "In VASP's runs for the vibrations, the gap between the wave vectors of the ground state's edges is 1.06 eV before any shift.", "The modes that slide and bend the layers are therefore rough, and so is the slope, which they feed.", "The remaining notes are on the crystal's structure and ground state.", "At its size, the gap in r²SCAN+rVV10 is typically 20 to 40% too narrow, by our tests, and can be under half the real one."]}, "run_times": {"this_property": ["Our DFT code, r²SCAN single point (12 atoms, 200 k-points): 22 s on 4 vCPUs (AMD EPYC).", "Our DFT code, r²SCAN DFPT permittivity and Born charges with their ground state (12 atoms, 200 k-points, 200-point k-mesh for the density and further k-points of its own for the field's response): 48 s on 16 vCPUs (AMD EPYC).", "The learned potential PET-OMAD, relaxation, and quasi-harmonic phonons in supercells (12-atom unit cell): 60 s on 4 vCPUs (Intel Xeon).", "Our DFT code, r²SCAN+rVV10 single point, 4 runs (12 atoms, 242 k-points): 29 to 31 s each on 4 vCPUs (AMD EPYC), summing to 2.0 min.", "Our DFT code, r²SCAN+rVV10 single point with band energies, 6 runs (12 atoms, 49 k-points): from 13 s (bands at 5 k-points) to 20 s (bands at 32 k-points) on 4 vCPUs, summing to 1.8 min."]}}